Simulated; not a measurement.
{"formula": "Mg5PdAu6", "space_group": "Immm", "property": "plasma frequency and Fermi velocity", "method": {"name": "r²SCAN", "program": "The DFT code and BoltzTraP2 26.3.1", "known_error": "In our tests on 28 metals, its plasma frequencies missed the measured ones by 13% in the median and were mostly too high, most of all in the magnets Fe and FeSn, at 1.7 and 2.6 times the measured."}, "notes": ["BoltzTraP2 interpolated the bands from 3112 irreducible k-points. The sums over the Fermi surface are at 300 K, without spin–orbit coupling. The plasma frequency is Drude's, unscreened. All electrons are taken to have one mean free path λ, which isn't calculated. Correlations that make electrons heavier are left out."], "values": {"plasma_frequency_eV": 6.84, "rms_fermi_velocity_1e5_m_per_s": 10.5, "resistivity_times_mean_free_path_1e-16_ohm_m2": 11.5, "lowest_plasma_frequency_eV": 6.43, "highest_plasma_frequency_eV": 7.15, "resistivity_times_mean_free_path_along_best_axis_1e-16_ohm_m2": 10.8, "resistivity_times_mean_free_path_along_worst_axis_1e-16_ohm_m2": 12.8}, "structure": {"cell": {"a": 4.463, "b": 6.862, "c": 13.421}, "sites": [["Mg", "2a", 0, 0, 0], ["Mg", "4i", 0, 0, 0.345], ["Mg", "4j", 0.5, 0, 0.1715], ["Pd", "2d", 0.5, 0, 0.5], ["Au", "4h", 0, 0.2669, 0.5], ["Au", "8l", 0, 0.2429, 0.1686]], "relaxed_in": "r²SCAN", "starting_structure": "a calculated one from the Alexandria database"}, "ground_state": {"method": "r²SCAN", "program": "dft", "energy_above_hull_meV_per_atom": 26, "magnetic_order": "none"}, "notes_on_the_results": {"notes": ["The plasma frequency is 7.15 eV along a, 6.90 along b and 6.43 along c, with a root mean square of 6.84. On their own k-mesh, these sums have 0.28 states per eV and atom at the Fermi level.", "The resistivity times λ is 10.8 × 10⁻¹⁶ Ω m² along a, 11.0 along b and 12.8 along c, with a harmonic mean of 11.5."]}, "run_times": {"this_property": ["r²SCAN single point with band energies, 13 runs (12 atoms, 243 k-points): from 11 s (bands at 77 k-points) to 44 s (bands at 778 k-points) on 16 vCPUs (AMD EPYC), summing to 5.0 min.", "BoltzTraP2, band interpolation and Boltzmann transport, 5 runs (12 atoms): from 18 s (7 bands, 454 irreducible k-points) to 98 s (7 bands, 3,112 irreducible k-points) on 4 vCPUs (AMD EPYC), summing to 3.1 min.", "Together these used 93 vCPU-minutes."]}}